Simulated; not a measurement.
{"formula": "K2Ru(NO)(NO2)2Cl3", "space_group": "P2_1/m", "property": "Bader charges", "method": {"name": "r²SCAN, with Bader's analysis of the density", "program": "our DFT code", "known_error": "In our tests on over 100 crystals, our DFT code's and VASP's mean charges of an element differed by 0.01 e in the median, and by about 0.3 e at most, in perchlorates, where our DFT code's match a calculation with all the electrons."}, "notes": ["Sites are numbered by element in the order of the structure's list, and are given only where an element's atoms differ by 0.05 e or more.", "A Bader charge is not an oxidation state: in a salt it's usually smaller, and in an alloy it also counts how the atoms share the space.", "Our own script averages the atoms' charges, and gives any maximum of the density on a bond between two like atoms of a non-metal or metalloid to those atoms.", "The remaining notes are on the crystal's structure and ground state.", "The gap in r²SCAN is typically 20 to 30% too narrow, by our tests."], "structure": {"cell": {"a": 6.897, "b": 7.653, "c": 10.322, "beta": 102.59}, "sites": [["K", "2e", 0.1047, 0.25, 0.1308], ["K", "2e", 0.7152, 0.25, 0.469], ["Ru", "2e", 0.385, 0.25, 0.7642], ["N", "2e", 0.5014, 0.25, 0.9311], ["N", "4f", 0.1953, 0.0565, 0.803], ["Cl", "2e", 0.208, 0.25, 0.5441], ["Cl", "4f", 0.4, 0.5258, 0.294], ["O", "2e", 0.5629, 0.25, 0.0434], ["O", "4f", 0.1304, 0.5561, 0.7206], ["O", "4f", 0.1542, 0.0526, 0.9141]], "relaxed_in": "r²SCAN", "starting_structure": "a measured one from the Crystallography Open Database"}, "values": {"mean_charges_e": {"K": 0.89, "Ru": 1.45, "N": 0.39, "Cl": -0.61, "O": -0.52}, "charges_of_unlike_sites_e": {"N1": 0.23, "N2": 0.47, "Cl1": -0.56, "Cl2": -0.63, "O1": -0.37, "O2": -0.53, "O3": -0.57}, "mean_basin_volumes_Å3": {"K": 21.1, "Ru": 12.2, "N": 8.7, "Cl": 32.7, "O": 16.2}}, "ground_state": {"method": "r²SCAN", "program": "our DFT code", "energy_above_hull_meV_per_atom": 37, "magnetic_order": "none"}, "notes_on_the_results": {"notes": ["The basins leave out 2% of the cell, where the density is under 0.001 electrons per bohr³.", "The remaining notes are on the crystal's structure and ground state.", "The crystal's relaxation began in space group P-1 with 28 atoms in the primitive cell, and ended within 0.03 Å of the higher symmetry of space group P2_1/m."]}, "run_times": {"this_property": ["Our DFT code, r²SCAN single point with Bader charges (28 atoms, 80 k-points): 28 s on 16 vCPUs (AMD EPYC)."]}}